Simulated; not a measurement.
{"formula": "Ba2IrF8", "space_group": "C2/m", "property": "band gap", "method": {"name": "HSE06, without phonons or spin–orbit coupling", "program": "The DFT code (and the DFT code for the ground state's spin–orbit coupling)", "known_error": "In our one test on a magnet of a 4d or 5d metal HSE06's gap was about 2 eV wider than the measured one, and in 44 magnetic insulators of 3d metals it missed by 0.7 eV on average."}, "notes": ["Whether the gap is direct is judged in the zone of the magnetic cell, which is twice as large as the crystal's primitive cell and folds its bands.", "Spin–orbit coupling, which is left out, may change this gap.", "An atomic sphere holds only a third to three quarters of a 4d or 5d ion's spin.", "The remaining notes are on the crystal's structure and ground state.", "The magnetic orders were compared without spin–orbit coupling, which is strong on Ir, and can change which is lowest.", "r²SCAN can choose the wrong magnetic order, or give one to a crystal that really has none."], "values": {"band_gap_eV": 2.18, "gap_type": "indirect, but nearly direct", "least_direct_gap_eV": 2.19, "band_gap_with_spin_orbit_eV": null, "sizes_of_the_largest_moments_within_atomic_spheres_μB": {"Ir": 0.53}}, "structure": {"cell": {"a": 10.709, "b": 8.011, "c": 4.929, "beta": 109.76}, "sites": [["Ba", "4i", 0.3355, 0, 0.6393], ["Ir", "2a", 0, 0, 0], ["F", "4i", 0.1099, 0, 0.765], ["F", "4i", 0.411, 0, 0.1932], ["F", "8j", 0.1195, 0.1693, 0.2427]], "relaxed_in": "r²SCAN", "starting_structure": "a calculated one from the Alexandria database"}, "ground_state": {"method": "r²SCAN", "program": "The DFT code, and the DFT code for spin–orbit coupling, in r²SCAN's locally collinear form", "energy_above_hull_meV_per_atom": 49, "band_gap_eV": 0.56, "band_gap_with_spin_orbit_eV": 0.87, "magnetic_order": "antiferromagnetic"}, "notes_on_the_results": {"notes": ["HSE06 with spin–orbit coupling isn't set up here for magnets. The change that the coupling makes in r²SCAN would leave a gap of 2.50 eV, but what it does to this partly filled shell there needn't hold in HSE06.", "The remaining notes are on the crystal's structure and ground state.", "Spin–orbit coupling takes the ground state's largest spin moment from 0.51 to 0.04 μB.", "The two runs' gaps are 0.90 eV with the coupling and 0.58 eV without it, and the gap that is given adds that change to the ground state's own. The spins' common axis was held where it started, and another may be lower in energy.", "With spin–orbit coupling, Ir's spin density can point many ways within each atom, and r²SCAN has no unique form for that. The run with it takes the locally collinear form, which follows the spin's direction at each point. The gap and Ir's spin can depend strongly on that choice, and on the code. The projected form, which is the DFT code's default and takes only the spin along one axis, tends to give narrower gaps, and the multicollinear form wider ones. None is known to be the most accurate."]}, "run_times": {"this_property": ["HSE06 single point with band energies (22 atoms, 18 k-points, bands at 6 k-points, spin-polarised): 64 s on 16 vCPUs (AMD EPYC)."]}}